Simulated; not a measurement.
{"formula": "NaCu3F7", "space_group": "C2/c", "property": "magnetic ground state among collinear orders", "method": {"name": "r²SCAN", "program": "dft", "known_error": "On insulators without a U in our tests, it told rightly whether a magnet has a net moment or is an antiferromagnet in 124 of 135, missed measured ordered moments by 0.4 μB on average, and gave an order to 9 of 22 that really have none. Its competing phases and elements may have used one too. Put on one zero, their energies agreed within 0.13 meV per atom in nine of ten, but about one magnetic run in fifty ended in another state."}, "notes": ["The moments are spins alone, and a site's is that within a sphere whose radius is about 0.4 of its atom's shortest bond.", "A label such as Cu1 counts that element's sites, in the structure's order."], "caution": "Some of these results are doubtful; see the notes after them.", "structure": {"cell": {"a": 12.066, "b": 7.292, "c": 6.894, "beta": 120.65}, "sites": [["Na", "4a", 0, 0, 0], ["Cu", "4b", 0, 0.5, 0], ["Cu", "4c", 0.25, 0.25, 0], ["Cu", "4d", 0.25, 0.25, 0.5], ["F", "4e", 0, 0.3936, 0.25], ["F", "8f", 0.0947, 0.2948, -0.0027], ["F", "8f", 0.1545, 0.0357, 0.3938], ["F", "8f", 0.1724, 0.2971, 0.6822]], "relaxed_in": "r²SCAN", "starting_structure": "a measured one from the Crystallography Open Database"}, "values": {"magnetic_order": "antiferromagnetic", "kind_of_order_is_decided_in_this_method": true, "net_moment_μB_per_formula_unit": 0.0, "site_moments_μB": {"Cu1": [0.74, -0.74], "Cu2": [0.75, -0.75], "Cu3": [0.73, -0.73], "F3": [0.06, -0.06]}, "list_of_orders": [{"order": "the ground state's order (spins opposed in all of the Cu1–Cu1 pairs at 3.44 Å, all of the Cu2–Cu3 pairs at 3.44 Å, all of the Cu1–Cu2 pairs at 3.53 Å and all of the Cu1–Cu3 pairs at 3.53 Å)", "energy_meV_per_magnetic_atom": -27}, {"order": "spins opposed in all of the Cu1–Cu1 pairs at 3.44 Å, half of the Cu2–Cu3 pairs at 3.44 Å, all of the Cu1–Cu2 pairs at 3.53 Å and half of the Cu1–Cu3 pairs at 3.53 Å", "energy_meV_per_magnetic_atom": -24}, {"order": "spins opposed in none of the Cu1–Cu1 pairs at 3.44 Å, all of the Cu2–Cu3 pairs at 3.44 Å, all of the Cu1–Cu2 pairs at 3.53 Å and none of the Cu1–Cu3 pairs at 3.53 Å", "energy_meV_per_magnetic_atom": -21}, {"order": "parallel spins", "energy_meV_per_magnetic_atom": 0}]}, "ground_state": {"method": "r²SCAN", "program": "dft", "energy_above_hull_meV_per_atom": 1}, "notes_on_the_results": {"notes": ["By their coarse meshes of k-points, the list's energies can be several meV off.", "Spins are opposed in all of the Cu1–Cu1 pairs at 3.45 Å and in all of the Cu2–Cu3 pairs at 3.45 Å.", "This is the lowest state found from 38 collinear starts. The list's distances and energies, per Cu, are from rougher runs with fewer k-points, on the structure relaxed from parallel spins. With the two compared states relaxed and with the full k-points, this state lies 29 meV per Cu below parallel spins. The list leaves out further states, from −21 up.", "Without a U, the gap in r²SCAN of a compound with moments on an open d shell can be several times too narrow."]}}